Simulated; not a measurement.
{"formula": "C11H11BrO2", "space_group": "P-1", "property": "orbital make-up of the electronic states", "method": {"name": "r²SCAN+rVV10, with Löwdin's projections of the states", "program": "our DFT code", "known_error": "In our tests on 61 crystals, our DFT code and VASP agreed within 0.05 eV on a centre and 1 point on a share nine times in ten, but another choice of orbitals often changes a share by 10 to 60% of itself, and typically moves a centre by 0.1 eV, or by 0.3 for an early metal's d and 0.7 for a metal's p."}, "notes": ["Our DFT code projects the states on free atoms' orbitals, made orthogonal by Löwdin's method, and our own script averages over energy, so counts and shares are approximate.", "A shell's centre is the mean energy of the middle 80% of its filled states, over all its element's atoms, and its marks are the means around their 10% and 90% points. Its count includes its share of the bonds, so a formally empty shell has one too.", "What a shell has below the lowest energy that is counted, as in the 2s bands of N, O and F, is left out, so its count can be short.", "Energies are from the valence-band top, and states are counted down to −12 eV. A shell may have gaps between its marks, so its centre is a mean and needn't be a level. Weight in a distant band can pull a mark far out, and the centre too.", "The shares of the highest filled and the lowest empty state are means over any states that are degenerate with them. Those within 0.3 eV can differ, since a flatter band nearby can outweigh that state.", "The rest of the states lies in shells that aren't named, such as most elements' outer s, or in no orbital, as between the atoms.", "These states are calculated without spin–orbit coupling, which would split Br 4p.", "The remaining notes are on the crystal's structure and ground state.", "In a crystal of molecules, the gap in r²SCAN+rVV10 was typically 35 to 45% narrower than by G₀W₀ in our tests."], "structure": {"cell": {"a": 6.031, "b": 7.484, "c": 11.771, "alpha": 80.08, "beta": 89.45, "gamma": 70.8}, "sites": [["C", "2i", 0.0146, 0.075, 0.162], ["C", "2i", 0.1688, 0.8677, 0.3382], ["C", "2i", 0.1871, 0.8521, 0.9211], ["C", "2i", 0.1968, 0.7119, 0.0109], ["C", "2i", 0.2625, 0.3901, 0.7978], ["C", "2i", 0.2774, 0.545, 0.7173], ["C", "2i", 0.3683, 0.4714, 0.183], ["C", "2i", 0.3808, 0.6271, 0.1017], ["C", "2i", 0.4296, 0.3057, 0.8883], ["C", "2i", 0.4613, 0.6164, 0.7272], ["C", "2i", 0.4736, 0.7869, 0.6459], ["H", "2i", 0.0512, 0.6557, 0.0171], ["H", "2i", 0.1311, 0.7497, 0.3932], ["H", "2i", 0.1689, 0.9789, 0.3876], ["H", "2i", 0.1209, 0.3337, 0.7889], ["H", "2i", 0.1444, 0.6114, 0.6473], ["H", "2i", 0.2277, 0.4136, 0.1742], ["H", "2i", 0.326, 0.9142, 0.9049], ["H", "2i", 0.3385, 0.8161, 0.3006], ["H", "2i", 0.3081, 0.8715, 0.5988], ["H", "2i", 0.4139, 0.187, 0.9514], ["H", "2i", 0.4534, 0.1232, 0.3138], ["O", "2i", 0.0171, 0.0551, 0.7504], ["O", "2i", 0.1906, 0.1214, 0.1561], ["Br", "2i", 0.3063, 0.2924, 0.4789]], "relaxed_in": "r²SCAN+rVV10", "starting_structure": "a measured one from the Crystallography Open Database"}, "values": {"filled_shells": {"C 2p": {"electrons_per_atom": 2.8, "centre_eV": -4.76, "lower_mark_eV": -9.0, "upper_mark_eV": -1.1}, "H 1s": {"electrons_per_atom": 0.7, "centre_eV": -5.54, "lower_mark_eV": -9.9, "upper_mark_eV": -2.7}, "O 2p": {"electrons_per_atom": 4.4, "centre_eV": -3.72, "lower_mark_eV": -7.3, "upper_mark_eV": -1.1}, "Br 4p": {"electrons_per_atom": 5.1, "centre_eV": -1.83, "lower_mark_eV": -4.7, "upper_mark_eV": -0.9}}, "shares_within_0.3_eV_of_the_valence_band_top_percent": {"C 2p": 90, "O 2p": 6, "Br 4p": 3, "the rest": 1}, "shares_within_0.3_eV_of_the_conduction_band_bottom_percent": {"C 2p": 81, "O 2p": 13, "Br 4p": 1, "H 1s": 1, "the rest": 4}, "shares_of_the_highest_filled_state_percent": {"C 2p": 93, "O 2p": 4, "Br 4p": 3, "H 1s": 1, "the rest": 1}, "shares_of_the_lowest_empty_state_percent": {"C 2p": 78, "O 2p": 16, "Br 4p": 1, "H 1s": 1, "the rest": 3}}, "ground_state": {"method": "r²SCAN+rVV10", "program": "our DFT code", "energy_above_hull_meV_per_atom": 194, "magnetic_order": "none"}, "notes_on_the_results": {"notes": ["The remaining notes are on the crystal's structure and ground state.", "Its volume ends 8% smaller than in the measured structure from which it began. The calculation leaves out thermal and zero-point expansion."]}, "run_times": {"this_property": ["Our DFT code, r²SCAN+rVV10 single point with density of states (50 atoms, 60 k-points, 400-point k-mesh for the density of states): 64 s on 16 vCPUs (AMD EPYC)."]}}